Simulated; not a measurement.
{"formula": "PdSiSe3", "space_group": "C2/m", "property": "electronic permittivity and Born charges", "method": {"name": "HSE06 perturbation theory, with the ions held, on the structure from r²SCAN+rVV10", "program": "dft", "known_error": "In our tests of HSE06 on 19 crystals without moments, the electronic permittivity was typically 2% from the measured one, and at worst 35% too low."}, "notes": ["The indices and the reflectance, at normal incidence, hold well below the gap and above the vibrations, and the polarisability is by Clausius and Mossotti's relation. A single permittivity is a mean over directions, and the single index and the reflectance follow from the mean electronic permittivity. The principal indices are listed lowest first, and the birefringence is their spread.", "Tensors have x along a and y in the plane of a and b, and a Born tensor is that of the atom at its site's listed position, with a row for each direction of the field. An element's sites are numbered in the structure's order.", "The structure's stability wasn't tested in HSE06.", "The remaining notes are on the crystal's structure and ground state.", "The gap in r²SCAN+rVV10 is typically 20 to 30% too narrow, by our tests."], "caution": "Some of these results are doubtful; see the notes after them.", "values": {"electronic_permittivity": 7.38, "refractive_index": 2.72, "principal_refractive_indices": [2.306, 2.648, 3.13], "birefringence": 0.824, "reflectance_below_the_gap": 0.213, "electronic_polarisability_Å3_per_formula_unit": 19.4, "electronic_permittivity_tensor": [[5.35, 0, 0.24], [0, 9.8, 0], [0.24, 0, 6.97]], "born_charges_e": [{"site": "Pd", "mean": 0.73, "tensor": [[-0.05, 0, 0.1], [0, 1.77, 0], [0.19, 0, 0.48]]}, {"site": "Si", "mean": 2.29, "tensor": [[1.65, 0, 0.03], [0, 2.84, 0], [0.04, 0, 2.39]]}, {"site": "Se1", "mean": -1.44, "tensor": [[-0.44, 0, -0.13], [0, -2.71, 0], [-0.13, 0, -1.18]]}, {"site": "Se2", "mean": -0.8, "tensor": [[-0.41, 0, 0.24], [0, -1.02, 0], [0.35, 0, -0.98]]}, {"site": "Se3", "mean": -0.78, "tensor": [[-0.75, 0, -0.23], [0, -0.88, 0], [-0.44, 0, -0.71]]}]}, "structure": {"cell": {"a": 14.609, "b": 3.579, "c": 9.484, "beta": 105.62}, "sites": [["Pd", "4i", 0.1099, 0, 0.4716], ["Si", "4i", 0.4145, 0, 0.1965], ["Se", "4i", 0.1286, 0, 0.9604], ["Se", "4i", 0.3211, 0, 0.3549], ["Se", "4i", 0.4241, 0, 0.7116]], "relaxed_in": "r²SCAN+rVV10", "starting_structure": "a calculated one, made by putting other elements into a structure from the Materials Project or the Crystallography Open Database and relaxing it with the learned potential PET-OMat"}, "ground_state": {"method": "r²SCAN+rVV10", "program": "dft", "energy_above_hull_meV_per_atom": 0, "magnetic_order": "none"}, "notes_on_the_results": {"notes": ["Those differ slightly, which adds to the error of any difference between the runs, and can by itself fail a check.", "The field's first k-mesh was too coarse, so HSE06's response is from a finer one.", "Where the gap without exact exchange is narrow or closed, as it is here, HSE06's electronic permittivity can be far off."]}, "run_times": {"this_property": ["HSE06 single point (10 atoms, 36 k-points): 23 s on 16 vCPUs (AMD EPYC).", "HSE06 DFPT permittivity and Born charges with their ground state (10 atoms, 36 k-points): 13 min on 32 vCPUs (AMD EPYC).", "r²SCAN DFPT permittivity and Born charges with their ground state (10 atoms, 36 k-points): 82 s on 16 vCPUs (AMD EPYC).", "r²SCAN DFPT permittivity and Born charges with their ground state (10 atoms, 120 k-points, further k-points of its own for the field's response): 46 s on 16 vCPUs (AMD EPYC).", "HSE06 DFPT permittivity and Born charges with their ground state (10 atoms, 144 k-points, further k-points of its own for the field's response): 4.0 min on 32 vCPUs (AMD EPYC).", "Together these used 9.6 vCPU-hours."]}}